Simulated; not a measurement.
{"formula": "Zr2Ta", "space_group": "C2/m", "property": "orbital make-up of the electronic states", "method": {"name": "r²SCAN, with Löwdin's projections of the states", "program": "our DFT code", "known_error": "In our tests on 61 crystals, our DFT code and VASP agreed within 0.05 eV on a centre and 1 point on a share nine times in ten, but another choice of orbitals often changes a share by 10 to 60% of itself, and typically moves a centre by 0.1 eV, or by 0.3 for an early metal's d and 0.7 for a metal's p."}, "notes": ["Our DFT code projects the states on free atoms' orbitals, made orthogonal by Löwdin's method, and our own script averages over energy, so counts and shares are approximate.", "A shell's centre is the mean energy of the middle 80% of its filled states, over all its element's atoms, and its marks are the means around their 10% and 90% points. Its count includes its share of the bonds, so a formally empty shell has one too.", "Energies are from the Fermi level, and states are counted down to −17 eV. A shell may have gaps between its marks, so its centre is a mean and needn't be a level. Weight in a distant band can pull a mark far out, and the centre too.", "Densities of states are of both spins, and are converged to about 5%, except beside narrow peaks and in dips. Those at the Fermi level are averaged over about 0.1 eV, so beside a steep edge they take in its tail.", "The rest of the states lies in shells that aren't named, such as most elements' outer s, or in no orbital, as between the atoms. Most metals' empty p shells aren't projected on, so their neighbours' counts and shares take in part of that weight.", "These states are calculated without spin–orbit coupling, which would split Ta 5d."], "structure": {"cell": {"a": 10.979, "b": 3.492, "c": 7.06, "beta": 106.94}, "sites": [["Zr", "4i", 0.0104, 0, 0.2516], ["Zr", "4i", 0.3143, 0, 0.3757], ["Ta", "4i", 0.3352, 0, 0.9557]], "relaxed_in": "r²SCAN", "starting_structure": "a calculated one from the Alexandria database"}, "values": {"filled_shells": {"Zr 4d": {"electrons_per_atom": 3.1, "centre_eV": -1.51, "lower_mark_eV": -3.1, "upper_mark_eV": -0.4}, "Ta 5d": {"electrons_per_atom": 4.0, "centre_eV": -1.66, "lower_mark_eV": -3.2, "upper_mark_eV": -0.5}}, "states_at_the_fermi_level_per_eV_per_atom": 0.88, "mean_states_per_eV_per_atom_in_ranges_from_the_fermi_level": {"−1.5 to 0 eV": 1.32, "−0.3 to 0 eV": 0.87, "0 to 0.3 eV": 1.17, "0 to 1.5 eV": 1.05}, "shares_at_the_fermi_level_percent": {"Zr 4d": 60, "Ta 5d": 26, "the rest": 14}, "states_at_the_fermi_level_per_eV_per_atom_of_its_element": {"Zr 4d": 0.8, "Ta 5d": 0.69}}, "ground_state": {"method": "r²SCAN", "program": "our DFT code", "energy_above_hull_meV_per_atom": 106, "magnetic_order": "none"}, "notes_on_the_results": {"notes": ["Within 1.5 eV of the Fermi level the density of states, per eV and atom and averaged over about 0.1 eV, is highest (1.79) at −0.80 eV. It stays above half of that from −1.58 to −0.18 eV, which reaches beyond those 1.5 eV. Within 1.5 eV of the Fermi level it is lowest (0.57) at +1.40 eV."]}, "run_times": {"this_property": ["Our DFT code, r²SCAN single point with density of states (6 atoms, 726 k-points, 4,000-point k-mesh for the density of states): 31 s on 16 vCPUs (AMD EPYC)."]}}